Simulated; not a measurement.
{"formula": "CuInZrS3", "space_group": "P2_1/m", "property": "phonon spectrum", "method": {"name": "harmonic phonons by finite displacements in r²SCAN", "program": "The DFT code for the forces and phonopy 4.13 for the interpolation, with our own scripts for the force constants and sums", "known_error": "In our tests of r²SCAN on insulators without moments, the highest optical frequency at Γ, without any longitudinal shift, was typically 1.3% from the measured one (91 crystals) and the entropy at 298 K 1.2% (62), with nine in ten within about 6 and 4%, but one soft polar mode was 30% too low."}, "notes": ["The force constants are from frozen waves at 8 distinct wavevectors, on a superlattice that is at least 7 Å across.", "The LO–TO splitting is from Born charges and ε∞ found by perturbation theory with r²SCAN.", "The optical frequencies at Γ are without the shift of the longitudinal modes.", "On a superlattice under 10 Å across the displacements may be off by 5% or more, since it has few of the long waves on which they rest.", "The sums over the modes are given whether or not the crystal survives to each temperature, and leave out anharmonicity and thermal expansion.", "An instability between the calculated wavevectors could be missed, as could a weak one to a uniform strain.", "The Debye temperature is that of a Debye spectrum with the same mean frequency, and can lie far from the usual one, which rests on the sound waves.", "The dispersion's lines are in the reciprocal axes of the conventional cell, and run from Γ up to the wave that doubles the primitive cell. A point with * is interpolated, which is least sure for the lowest branches, and can make a real mode imaginary. At ζ = 0 the longitudinal modes have their shift for that direction. On a superlattice under 10 Å across, a low mode with * can be off by half or more, as one was in our test of HfVGe.", "Wavevectors q are in the reciprocal axes of the conventional cell.", "The remaining notes are on the crystal's structure and ground state.", "r²SCAN puts Cu's and Ag's filled d levels too high, so such a compound's gap is typically 0.6 to 1.1 eV too narrow, and can close."], "structure": {"cell": {"a": 8.5, "b": 3.725, "c": 8.934, "beta": 110.17}, "sites": [["Cu", "2e", 0.0817, 0.25, 0.1022], ["In", "2e", 0.2173, 0.25, 0.75], ["Zr", "2e", 0.6847, 0.25, 0.6633], ["S", "2e", 0.1203, 0.25, 0.3695], ["S", "2e", 0.534, 0.25, 0.3476], ["S", "2e", 0.7865, 0.25, 0.9619]], "relaxed_in": "r²SCAN", "starting_structure": "a calculated one from the Alexandria database"}, "values": {"has_imaginary_modes": false, "highest_frequency_cm-1": 345, "optical_frequencies_at_gamma_cm-1": [22, 27, 40, 42, 43, 56, 77, 78, 83, 85, 108, 112, 129, 141, 162, 174, 194, 206, 214, 221, 230, 230, 238, 242, 245, 250, 264, 275, 284, 300, 301, 325, 325], "highest_longitudinal_frequency_at_gamma_cm-1": 345, "frequencies_at_zone_boundary_cm-1": {"q = (1/2, 0, 0)": [21, 22, 29, 36, 47, 53, 53, 58, 60, 65, 78, 88, 92, 107, 111, 114, 139, 161, 181, 192, 215, 220, 228, 228, 237, 240, 241, 245, 252, 272, 279, 298, 303, 324, 326, 327], "q = (0, 0, 1/2)": [22, 22, 28, 34, 45, 49, 50, 56, 63, 68, 77, 86, 93, 106, 112, 114, 139, 162, 178, 189, 216, 221, 229, 233, 240, 241, 244, 244, 251, 270, 273, 284, 313, 315, 329, 339], "q = (1/2, 0, 1/2)": [22, 22, 26, 35, 37, 42, 55, 61, 76, 76, 86, 88, 91, 108, 111, 129, 141, 160, 179, 195, 206, 212, 228, 230, 232, 238, 241, 242, 247, 272, 277, 282, 305, 321, 333, 340], "q = (1/2, 1/2, 0)": [25, 25, 34, 34, 71, 71, 84, 84, 91, 91, 110, 110, 113, 113, 137, 137, 180, 180, 211, 211, 226, 226, 230, 230, 247, 247, 252, 252, 274, 274, 286, 286, 294, 294, 321, 321], "q = (1/2, 1/2, 1/2)": [26, 26, 34, 34, 67, 67, 80, 80, 92, 92, 111, 111, 113, 113, 137, 137, 178, 178, 211, 211, 227, 227, 235, 235, 248, 248, 260, 260, 274, 274, 276, 276, 295, 295, 318, 318], "q = (0, 1/2, 0)": [26, 26, 33, 33, 68, 68, 84, 84, 92, 92, 112, 112, 114, 114, 136, 136, 179, 179, 220, 220, 226, 226, 234, 234, 243, 243, 255, 255, 276, 276, 282, 282, 289, 289, 321, 321], "q = (0, 1/2, 1/2)": [26, 26, 33, 33, 65, 65, 80, 80, 92, 92, 109, 109, 113, 113, 138, 138, 181, 181, 220, 220, 224, 224, 230, 230, 248, 248, 258, 258, 270, 270, 279, 279, 293, 293, 317, 317]}, "dispersion_cm-1": {"(ζ, 0, 0)": {"ζ = 0": [0, 0, 0, 22, 27, 40, 42, 44, 62, 77, 83, 85, 93, 108, 112, 129, 141, 161, 174, 194, 214, 216, 230, 230, 238, 242, 242, 250, 250, 264, 275, 297, 300, 325, 325, 328], "ζ = 1/4*": [19, 20, 22, 34, 36, 40, 48, 53, 59, 70, 77, 90, 94, 107, 112, 123, 139, 162, 177, 193, 214, 217, 229, 234, 235, 238, 241, 247, 252, 269, 277, 297, 303, 324, 326, 327], "ζ = 1/2": [21, 22, 29, 36, 47, 53, 53, 58, 60, 65, 78, 88, 92, 107, 111, 114, 139, 161, 181, 192, 215, 220, 228, 228, 237, 240, 241, 245, 252, 272, 279, 298, 303, 324, 326, 327]}, "(0, ζ, 0)": {"ζ = 0": [0, 0, 0, 22, 39, 40, 42, 43, 56, 77, 78, 83, 87, 108, 112, 129, 141, 161, 194, 206, 214, 221, 230, 230, 238, 242, 245, 250, 264, 275, 284, 288, 300, 301, 325, 325], "ζ = 1/4*": [26, 34, 36, 38, 51, 55, 63, 72, 85, 96, 97, 107, 112, 122, 137, 145, 152, 156, 208, 215, 222, 224, 226, 232, 241, 250, 255, 260, 267, 268, 269, 285, 290, 299, 318, 320], "ζ = 1/2": [26, 26, 33, 33, 68, 68, 84, 84, 92, 92, 112, 112, 114, 114, 136, 136, 179, 179, 220, 220, 226, 226, 234, 234, 243, 243, 255, 255, 276, 276, 282, 282, 289, 289, 321, 321]}, "(0, 0, ζ)": {"ζ = 0": [0, 0, 0, 22, 27, 40, 42, 47, 74, 77, 80, 83, 85, 108, 112, 129, 141, 161, 174, 194, 214, 218, 230, 230, 238, 242, 242, 247, 250, 264, 275, 291, 300, 319, 325, 345], "ζ = 1/4*": [19, 20, 23, 33, 35, 39, 45, 54, 69, 69, 73, 90, 90, 107, 111, 123, 139, 162, 176, 192, 215, 219, 230, 232, 239, 241, 242, 245, 252, 267, 274, 287, 306, 318, 327, 342], "ζ = 1/2": [22, 22, 28, 34, 45, 49, 50, 56, 63, 68, 77, 86, 93, 106, 112, 114, 139, 162, 178, 189, 216, 221, 229, 233, 240, 241, 244, 244, 251, 270, 273, 284, 313, 315, 329, 339]}}, "density_of_states": {"bin_width_cm-1": 20, "percent_of_modes": [0, 10, 6, 6, 8, 9, 5, 3, 3, 1, 5, 12, 9, 9, 6, 4, 4, 0]}, "mean_frequency_cm-1": 172, "mean_frequency_by_element_cm-1": {"Cu": 126, "In": 44, "Zr": 156, "S": 235}, "debye_temperature_of_the_mean_frequency_K": 330, "widest_gap_cm-1": 0, "zero_point_energy_meV_per_atom": 32.0, "vibrational_free_energy_meV_per_atom": {"50 K": 31, "100 K": 26, "200 K": 4, "298 K": -29, "600 K": -170, "1000 K": -417}, "vibrational_entropy_J_per_K_mol_atoms": {"50 K": 6.1, "100 K": 14.1, "200 K": 27.1, "298 K": 36.0, "600 K": 52.8, "1000 K": 65.4}, "isochoric_heat_capacity_J_per_K_mol_atoms": {"50 K": 8.3, "100 K": 15.3, "200 K": 21.4, "298 K": 23.2, "600 K": 24.5, "1000 K": 24.8}, "isochoric_specific_heat_at_298_K_J_per_g_K": 0.381, "mean_on_site_force_constant_N_per_m": {"Cu": 74, "In": 16, "Zr": 162, "S": 113}, "rms_displacement_along_one_axis_at_298_K_Å": {"Cu": 0.119, "In": 0.217, "Zr": 0.094, "S": 0.099}, "rms_displacement_along_one_axis_at_0_K_Å": {"Cu": 0.051, "In": 0.062, "Zr": 0.04, "S": 0.052}, "rms_displacement_by_axis_at_298_K_Å": {"Cu": {"a": 0.135, "b": 0.109, "c": 0.123}, "In": {"a": 0.203, "b": 0.196, "c": 0.244}, "Zr": {"a": 0.103, "b": 0.08, "c": 0.102}, "S": {"a": 0.104, "b": 0.092, "c": 0.103}}}, "ground_state": {"method": "r²SCAN", "program": "dft", "energy_above_hull_meV_per_atom": 43, "magnetic_order": "none"}, "notes_on_the_results": {"notes": ["The zone's boundary is listed only where a wave doubles the cell. The softest mode there has 98% of its kinetic energy on In, and moves the atoms mostly along b. In moves furthest.", "The spectrum has no gap wider than 6 cm⁻¹."]}, "run_times": {"this_property": ["r²SCAN single point, 97 runs: from 24 s (12 atoms, 256 k-points) to 2.4 min (24 atoms, 128 k-points) on 16 vCPUs, summing to 1.9 h.", "r²SCAN DFPT permittivity and Born charges with their ground state (12 atoms, 144 k-points, further k-points of its own for the field's response): 46 s on 16 vCPUs (AMD EPYC).", "phonopy, phonon spectrum and thermal properties from given force constants (12 atoms): 3 s on 4 vCPUs (AMD EPYC).", "phonopy, phonon density of states from given force constants (12 atoms): 2 s on 4 vCPUs (AMD EPYC).", "phonopy, phonon dispersion from given force constants (12 atoms): 2 s on 4 vCPUs (AMD EPYC).", "Together these used 31 vCPU-hours."]}}